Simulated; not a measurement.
{"formula": "AgAlO2", "space_group": "Pna2_1", "property": "Seebeck coefficient against doping and temperature", "of": {"carriers": "holes"}, "method": {"name": "Boltzmann equation at a constant relaxation time, on r²SCAN's bands with spin–orbit coupling", "program": "The DFT code and BoltzTraP2 26.3.1"}, "notes": ["BoltzTraP2 interpolated the bands from 121 k-points that symmetry leaves distinct, and misses further points near the edges by about 1 meV.", "Each mass is that of one parabolic band with as many holes and the same conductivity or Seebeck coefficient. Those are of the holes alone, and count the undoped crystal's own among them.", "The values without an axis are for grains of all orientations side by side.", "While one sign of carrier conducts, the coefficient depends on how the relaxation time changes with energy, and not on its length. The second set of values has scattering in proportion to the density of states, which in doped crystals missed measurements by more, nearly always falling short, and sometimes had the wrong sign.", "Doping only moves the Fermi level in the static crystal's bands, which is crude at 10²¹ per cm³. Phonon drag and polarons are left out, and whether the crystal can be so doped or so heated isn't calculated.", "The remaining notes are on the crystal's structure and ground state.", "A real form can lie above another if it is made at high pressure or temperature. DFT can also misrank two forms, as r²SCAN puts rutile above anatase, and hcp Co above bcc.", "r²SCAN puts Cu's and Ag's filled d levels too high, so such a compound's gap is typically 0.8 to 1.5 eV too narrow, and can close."], "caution": "Some of these results are doubtful; see the notes after them.", "values": {"net_doping_per_cm3": [1e+18, 1e+19, 1e+20, 1e+21], "seebeck_coefficient_microvolt_per_K": {"300 K": [708, 510, 317, 151], "600 K": [822, 624, 426, 236], "900 K": [404, 667, 475, 279]}, "seebeck_coefficient_with_scattering_by_density_of_states_microvolt_per_K": {"300 K": [605, 407, 216, 59], "600 K": [729, 532, 335, 149], "900 K": [-782, 254, 400, 211]}, "seebeck_coefficient_by_axis_microvolt_per_K": {"a": {"300 K": [688, 490, 296, 129], "600 K": [800, 602, 405, 215], "900 K": [146, 647, 462, 267]}, "b": {"300 K": [719, 521, 327, 158], "600 K": [815, 617, 419, 225], "900 K": [324, 648, 457, 259]}, "c": {"300 K": [709, 511, 318, 154], "600 K": [834, 635, 438, 249], "900 K": [558, 684, 490, 294]}}, "conductivity_over_relaxation_time_1e18_per_ohm_m_s": {"300 K": [0.0059, 0.059, 0.57, 4.8], "600 K": [0.0034, 0.034, 0.33, 3.1], "900 K": [0.0032, 0.023, 0.23, 2.2]}, "conductivity_over_relaxation_time_by_axis_1e18_per_ohm_m_s": {"a": {"300 K": [0.0034, 0.034, 0.33, 2.5], "600 K": [0.0016, 0.016, 0.16, 1.4], "900 K": [0.0018, 0.01, 0.1, 0.96]}, "b": {"300 K": [0.0058, 0.058, 0.57, 5.0], "600 K": [0.0034, 0.034, 0.34, 3.1], "900 K": [0.0032, 0.022, 0.22, 2.1]}, "c": {"300 K": [0.0085, 0.085, 0.83, 6.9], "600 K": [0.0051, 0.051, 0.51, 4.7], "900 K": [0.0047, 0.038, 0.37, 3.6]}}, "undoped_seebeck_coefficient_microvolt_per_K": {"900 K": -645}, "undoped_seebeck_coefficient_with_scattering_by_density_of_states_microvolt_per_K": {"900 K": -653}, "undoped_seebeck_coefficient_by_axis_microvolt_per_K": {"a": {"900 K": -674}, "b": {"900 K": -654}, "c": {"900 K": -612}}, "undoped_conductivity_over_relaxation_time_1e18_per_ohm_m_s": {"900 K": 0.0078}, "undoped_conductivity_over_relaxation_time_by_axis_1e18_per_ohm_m_s": {"a": {"900 K": 0.0065}, "b": {"900 K": 0.0089}, "c": {"900 K": 0.0081}}, "undoped_carriers_of_each_sign_per_cm3": {"900 K": 1.1e+17}, "fermi_level_below_the_valence_band_top_eV": {"300 K": [-0.14, -0.08, -0.02, 0.05], "600 K": [-0.37, -0.25, -0.13, -0.01], "900 K": [-0.62, -0.44, -0.27, -0.08]}, "conductivity_mass_in_electron_masses": {"300 K": [4.8, 4.8, 4.9, 5.9], "600 K": [8.3, 8.3, 8.4, 9.2], "900 K": [12, 12, 12, 13]}, "seebeck_mass_in_electron_masses": {"300 K": [5.3, 5.3, 5.4, 6.2], "600 K": [6.4, 6.4, 6.4, 6.5], "900 K": [6.2, 6.2, 6.2, 6.2]}, "highest_power_factor_over_relaxation_time_1e10_W_per_m_K2_s": {"300 K": 11, "600 K": 17, "900 K": 17}, "doping_at_that_power_factor_per_cm3": {"300 K": 1e+21, "600 K": 1e+21, "900 K": 1e+21}, "seebeck_coefficient_at_that_power_factor_microvolt_per_K": {"300 K": 151, "600 K": 236, "900 K": 279}, "gap_of_these_bands_eV": 1.23}, "structure": {"cell": {"a": 5.395, "b": 6.97, "c": 5.417}, "sites": [["Ag", "4a", 0.053, 0.135, 0], ["Al", "4a", 0.0643, 0.6245, -0.0002], ["O", "4a", 0.0313, 0.5682, 0.3145], ["O", "4a", 0.1217, 0.1735, 0.4355]], "relaxed_in": "r²SCAN", "starting_structure": "a measured one from the Crystallography Open Database"}, "ground_state": {"method": "r²SCAN", "program": "dft", "energy_above_hull_meV_per_atom": 83, "magnetic_order": "none"}, "notes_on_the_results": {"notes": ["The undoped crystal's own electrons and holes change the coefficient by 10 μV/K or more up to 10¹⁸ per cm³ at 900 K, and the second set's often at heavier doping and lower temperature too. Those values hang on the gap, and on giving electrons and holes the same relaxation time. r²SCAN usually makes a gap too narrow. HSE06 gives these bands a gap of 2.35 eV.", "The bands have a gap of 1.23 eV, against a gap of 1.28 eV without spin–orbit coupling.", "Within 0.3 eV of their top, the valence bands have maxima at the zone-boundary point k = (0, 0.5, 0.5) (one valley), at the zone-boundary point k = (0, 0.5, 0.5) (one valley, 0.04 eV lower), at a point near k = (0.25, 0.5, 0.5) (2 valleys, 0.13 eV lower), at a point near k = (0.32, 0.5, 0.5) (2 valleys, 0.18 eV lower) and further off at other points. Here k is in the reciprocal axes of the conventional cell. Valleys with a barrier of under 15 meV between them count as one.", "The undoped values hang on the gap, and the coefficient above all on the assumption that electrons and holes have the same relaxation time. At 300 and 600 K the gap is too wide for the sums to give them.", "The highest power factor is sought among the dopings of 10¹⁷ to 10²¹ per cm³ that give the coefficient the carriers' own sign, and leave the Fermi level within 0.5 eV of the gap. At 300, 600 and 900 K it is still rising at one of those limits.", "The remaining notes are on the crystal's structure and ground state.", "The crystal lies 83 meV per atom above another structure of this formula, a measured one (COD 1509232) in space group P6_3/mmc."], "on_the_method": {"known_error": "In our only tests with gaps over 1 eV in r²SCAN, on three oxides and TiCoSb, whose gaps reach 2.2 eV, it fell short of all 14 measured coefficients, typically by a third."}}, "run_times": {"this_property": ["r²SCAN+SOC single point with band energies, 3 runs (16 atoms, 54 k-points): from 24 s (bands at 29 k-points) to 39 s (bands at 87 k-points) on 16 vCPUs (AMD EPYC), summing to 91 s.", "BoltzTraP2, band interpolation and Boltzmann transport (16 atoms, 26 bands, 121 irreducible k-points): 8 s on 4 vCPUs (AMD EPYC).", "BoltzTraP2, band interpolation and search for valleys (16 atoms, 26 bands, 121 irreducible k-points): 3 s on 4 vCPUs (Intel Xeon).", "Together these used 25 vCPU-minutes."]}}